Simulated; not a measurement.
{"material": "amorphous Ga₀.₇Zr₀.₃O₁.₆₅ on SiGe", "family": "amorphous insulators on silicon, germanium and other cubic channels", "design": {"channel": "SiGe", "host": "Ga", "guest": "Zr", "share": 0.3, "nitrogen": 0}, "what": "one cell of amorphous Ga₀.₇Zr₀.₃O₁.₆₅", "formula": "Ga30Zr13O71", "method": "Quenched from the melt with the learned potential PET-MAD, which also gave the vibrations, and relaxed with its cell in r²SCAN (our DFT code). The gap with vibrations is from one snapshot, so its difference from the gap at rest is noisy. A gap is at Γ. It passes over one filled level for every 20 anions, and up to as many empty ones that are spread over fewer than ten atoms. The optical permittivity is from r²SCAN in VASP.", "check_against_measurements": {"summary": "This method failed its check, against internal photoemission from one group on 12 channels and photoemission from seven groups on silicon. Between channels, a change in the insulator's conduction edge over the channel's valence edge was 0.68 eV off (root mean square), where 0.5 was allowed and predicting no change gives 0.70. A change of insulator was 0.69 eV off for electrons, against 0.64, and 0.87 for holes, against 0.92. Without silica, both were about twice as far off as predicting no change. Against internal photoemission, the conduction edges of insulators other than silica lay 0.5 eV too low on silicon, on average, and 0.5 eV too high on germanium. Barriers for holes were 0.7 eV too high on average, and Al₂O₃'s and HfO₂'s on silicon 0.9 to 2.3 eV too high. Nine of the alloy channels weren't compared, SiGe among them. The channel's gap, which the barrier for electrons subtracts, is unchecked, as are the density, the permittivity and the bonds.", "properties": {}}, "caveats": ["By our own rule, a cell is partly crystallised if its cations' strongest Bragg peak is over half a perfect crystal's. Glassy ones have 0.15 to 0.4 of it, and some lie between.", "The hybrid's gaps of these glasses can miss those of real films by about 2 eV either way. Silica's is 9.9 eV against a measured 8.9 (Afanas'ev and Stesmans, 2000)."], "quench_ps": 13.8, "partly_crystallised": false, "density_g_cm3": 4.757, "optical_permittivity_zz": 3.465, "gap_ev": {"r2scan": 3.497, "hse06": 4.629, "dielectric_dependent_pbe0": 5.755, "dielectric_dependent_pbe0_with_vibrations": 5.545}, "cations": {"Ga": {"anions_around": 4.4, "median_bond_angstrom": 1.873}, "Zr": {"anions_around": 6.154, "median_bond_angstrom": 2.145}}, "largest_force_left_ev_angstrom": 0.047, "structure_from_learned_potential": {"lattice_angstrom": [[11.564, 0.0, 0.0], [0.0, 11.564, 0.0], [0.0, 0.0, 11.564]], "sites_fractional": [["O", 0.8575, 0.7083, 0.2853], ["O", 0.4227, 0.8604, 0.9063], ["O", 0.4148, 0.3637, 0.6071], ["Ga", 0.575, 0.3606, 0.6299], ["O", 0.8106, 0.0164, 0.2156], ["Zr", 0.7251, 0.218, 0.8281], ["Ga", 0.1556, 0.0221, 0.6813], ["O", 0.0757, 0.6615, 0.4344], ["Zr", 0.1711, 0.6377, 0.8391], ["Zr", 0.9534, 0.3703, 0.8776], ["O", 0.2972, 0.1501, 0.2582], ["O", 0.8883, 0.2765, 0.7345], ["O", 0.933, 0.9353, 1.0], ["O", 0.8163, 0.5052, 0.3783], ["O", 0.4836, 0.7855, 0.4418], ["Zr", 0.9185, 0.6432, 0.7224], ["Ga", 0.3916, 0.3355, 0.4486], ["Zr", 0.657, 0.5241, 0.9122], ["O", 0.0747, 0.1006, 0.3691], ["Ga", 0.5489, 0.8051, 0.8268], ["O", 0.7295, 0.1952, 0.0334], ["Ga", 0.2121, 0.3686, 0.939], ["Ga", 0.7892, 0.9237, 0.791], ["Ga", 0.9675, 0.2041, 0.6194], ["O", 0.6886, 0.8451, 0.8822], ["O", 0.1899, 0.9431, 0.5309], ["O", 0.994, 0.4222, 0.058], ["O", 0.5037, 0.5629, 0.5187], ["Ga", 0.39, 0.637, 0.4359], ["O", 0.1486, 0.5726, 0.2157], ["O", 0.1497, 0.0292, 0.8556], ["O", 0.5337, 0.4404, 0.9876], ["Ga", 0.4587, 0.9321, 0.043], ["O", 0.9399, 0.1897, 0.2006], ["O", 0.7695, 0.3833, 0.8842], ["O", 0.3104, 0.7138, 0.5641], ["Zr", 0.6397, 0.8396, 0.5153], ["O", 0.3776, 0.3921, 0.3037], ["Ga", 0.8372, 0.8669, 0.2799], ["O", 0.1897, 0.2644, 0.0594], ["O", 0.6862, 0.8868, 0.3538], ["Ga", 0.0674, 0.5606, 0.0783], ["O", 0.9795, 0.6837, 0.0406], ["O", 0.1604, 0.4589, 0.6228], ["O", 0.6012, 0.604, 0.2901], ["Zr", 0.8718, 0.0973, 0.0521], ["Ga", 0.4352, 0.1042, 0.3278], ["Ga", 0.1738, 0.6082, 0.5578], ["Ga", 0.6474, 0.5501, 0.4304], ["O", 0.5815, 0.4709, 0.7416], ["O", 0.0146, 0.9501, 0.7052], ["O", 0.326, 0.7064, 0.3027], ["Ga", 0.9165, 0.9197, 0.5799], ["O", 0.4993, 0.8559, 0.1767], ["Ga", 0.6437, 0.9514, 0.1976], ["Ga", 0.1625, 0.7058, 0.304], ["O", 0.1372, 0.8552, 0.2733], ["O", 0.6018, 0.9982, 0.0359], ["O", 0.6701, 0.4053, 0.509], ["O", 0.8934, 0.5254, 0.5929], ["O", 0.7565, 0.9162, 0.6349], ["O", 0.0095, 0.5436, 0.8407], ["O", 0.2514, 0.2653, 0.4873], ["O", 0.4389, 0.23, 0.0644], ["Ga", 0.278, 0.9356, 0.8785], ["Ga", 0.4134, 0.8372, 0.3032], ["O", 0.5551, 0.0896, 0.2261], ["O", 0.316, 0.5849, 0.7682], ["O", 0.7316, 0.6104, 0.0536], ["O", 0.7161, 0.6822, 0.5015], ["O", 0.7904, 0.6309, 0.8397], ["Zr", 0.2335, 0.3234, 0.6699], ["O", 0.9096, 0.8085, 0.8241], ["Ga", 0.1072, 0.9478, 0.3933], ["O", 0.5401, 0.6496, 0.8517], ["Zr", 0.8968, 0.6471, 0.4465], ["O", 0.4851, 0.2008, 0.4437], ["O", 0.5132, 0.785, 0.6691], ["Zr", 0.8833, 0.1208, 0.3711], ["O", 0.1237, 0.1783, 0.6495], ["O", 0.5627, 0.2046, 0.879], ["O", 0.5324, 0.9865, 0.5545], ["Zr", 0.4669, 0.6027, 0.6956], ["O", 0.1243, 0.3386, 0.2758], ["Ga", 0.5806, 0.1547, 0.0664], ["O", 0.3686, 0.967, 0.3838], ["O", 0.7402, 0.8176, 0.1394], ["Ga", 0.035, 0.9126, 0.8713], ["O", 0.3106, 0.9616, 0.7141], ["Ga", 0.6069, 0.1273, 0.5255], ["O", 0.17, 0.8064, 0.8916], ["O", 0.9138, 0.759, 0.582], ["O", 0.0982, 0.6763, 0.6868], ["O", 0.9259, 0.2805, 0.4783], ["O", 0.1146, 0.336, 0.8178], ["Ga", 0.464, 0.3175, 0.9278], ["Ga", 0.2334, 0.4573, 0.2964], ["Ga", 0.8327, 0.4031, 0.4998], ["Ga", 0.713, 0.6635, 0.2031], ["O", 0.9147, 0.0758, 0.5473], ["Ga", 0.0422, 0.2921, 0.137], ["O", 0.3328, 0.3296, 0.842], ["O", 0.2634, 0.5333, 0.4366], ["Zr", 0.833, 0.7495, 0.9838], ["O", 0.7249, 0.1306, 0.4229], ["O", 0.9635, 0.221, 0.9753], ["O", 0.9343, 0.9236, 0.4011], ["Zr", 0.3673, 0.8912, 0.561], ["Ga", 0.3016, 0.1578, 0.0987], ["O", 0.6425, 0.2168, 0.6573], ["O", 0.197, 0.5238, 0.9809], ["Ga", 0.1813, 0.2125, 0.357], ["O", 0.3207, 0.0128, 0.0311], ["O", 0.8062, 0.0683, 0.8496]]}, "structure_after_r2scan": {"lattice_angstrom": [[11.538, 0.067, -0.041], [0.067, 11.726, -0.131], [-0.041, -0.131, 11.389]], "sites_fractional": [["O", 0.8559, 0.7077, 0.2855], ["O", 0.4238, 0.8596, 0.9073], ["O", 0.415, 0.3641, 0.6054], ["Ga", 0.5757, 0.3629, 0.6268], ["O", 0.8104, 0.0154, 0.2154], ["Zr", 0.7254, 0.219, 0.8286], ["Ga", 0.1542, 0.0224, 0.6846], ["O", 0.077, 0.6611, 0.435], ["Zr", 0.1729, 0.6382, 0.8437], ["Zr", 0.9516, 0.3732, 0.8767], ["O", 0.2919, 0.1484, 0.2579], ["O", 0.8864, 0.2753, 0.7341], ["O", 0.9323, 0.9356, 0.0012], ["O", 0.816, 0.5031, 0.3746], ["O", 0.4841, 0.7852, 0.4413], ["Zr", 0.9202, 0.6436, 0.7217], ["Ga", 0.3897, 0.3322, 0.4452], ["Zr", 0.6567, 0.5256, 0.9108], ["O", 0.0744, 0.0984, 0.3698], ["Ga", 0.5528, 0.8074, 0.8288], ["O", 0.7271, 0.1948, 0.0391], ["Ga", 0.2115, 0.3694, 0.9394], ["Ga", 0.7939, 0.925, 0.7932], ["Ga", 0.9688, 0.2022, 0.6192], ["O", 0.6935, 0.8466, 0.8826], ["O", 0.1901, 0.9417, 0.5314], ["O", 0.9913, 0.4246, 0.0587], ["O", 0.5053, 0.5629, 0.5163], ["Ga", 0.3917, 0.6372, 0.4334], ["O", 0.1466, 0.5698, 0.2171], ["O", 0.1482, 0.0266, 0.8601], ["O", 0.5341, 0.4434, 0.9853], ["Ga", 0.4595, 0.9342, 0.045], ["O", 0.9399, 0.1883, 0.202], ["O", 0.7675, 0.3828, 0.8862], ["O", 0.3137, 0.7136, 0.5663], ["Zr", 0.641, 0.8379, 0.517], ["O", 0.3728, 0.3856, 0.299], ["Ga", 0.8387, 0.866, 0.2794], ["O", 0.1878, 0.266, 0.0576], ["O", 0.6884, 0.8874, 0.3553], ["Ga", 0.0646, 0.5603, 0.078], ["O", 0.9818, 0.6854, 0.0404], ["O", 0.1673, 0.4629, 0.6271], ["O", 0.5998, 0.6066, 0.2884], ["Zr", 0.8706, 0.0976, 0.0516], ["Ga", 0.4282, 0.0981, 0.329], ["Ga", 0.1776, 0.6086, 0.5595], ["Ga", 0.649, 0.5492, 0.4282], ["O", 0.5831, 0.4762, 0.7377], ["O", 0.0146, 0.9478, 0.7058], ["O", 0.3263, 0.7053, 0.2998], ["Ga", 0.9176, 0.9185, 0.5769], ["O", 0.5022, 0.8554, 0.1757], ["Ga", 0.645, 0.9527, 0.1992], ["Ga", 0.1629, 0.7045, 0.3037], ["O", 0.1348, 0.8502, 0.27], ["O", 0.602, 0.9989, 0.0352], ["O", 0.6721, 0.406, 0.5069], ["O", 0.8969, 0.5248, 0.5901], ["O", 0.7585, 0.9171, 0.6351], ["O", 0.0099, 0.5425, 0.8402], ["O", 0.2473, 0.2692, 0.4859], ["O", 0.4386, 0.2322, 0.0657], ["Ga", 0.2786, 0.9346, 0.8809], ["Ga", 0.4145, 0.8331, 0.3009], ["O", 0.5502, 0.0865, 0.2281], ["O", 0.3199, 0.5914, 0.7733], ["O", 0.7322, 0.6135, 0.0526], ["O", 0.7159, 0.6813, 0.5011], ["O", 0.7919, 0.6298, 0.8388], ["Zr", 0.2347, 0.324, 0.6692], ["O", 0.9114, 0.8063, 0.8241], ["Ga", 0.1095, 0.9479, 0.3901], ["O", 0.5439, 0.6544, 0.8523], ["Zr", 0.8983, 0.6441, 0.4443], ["O", 0.48, 0.1963, 0.4451], ["O", 0.5172, 0.7871, 0.6687], ["Zr", 0.882, 0.1191, 0.3706], ["O", 0.1258, 0.176, 0.6498], ["O", 0.5627, 0.2054, 0.8782], ["O", 0.5324, 0.9866, 0.5545], ["Zr", 0.468, 0.6079, 0.6946], ["O", 0.1183, 0.3391, 0.2758], ["Ga", 0.5792, 0.1536, 0.0691], ["O", 0.3648, 0.9629, 0.3818], ["O", 0.7407, 0.8182, 0.1389], ["Ga", 0.0366, 0.9095, 0.8738], ["O", 0.3119, 0.9622, 0.717], ["Ga", 0.6049, 0.1254, 0.5258], ["O", 0.1721, 0.8067, 0.8957], ["O", 0.9126, 0.7581, 0.5803], ["O", 0.0993, 0.6764, 0.6896], ["O", 0.9267, 0.2782, 0.477], ["O", 0.1126, 0.3357, 0.8168], ["Ga", 0.4652, 0.3187, 0.9296], ["Ga", 0.2298, 0.4542, 0.2963], ["Ga", 0.8344, 0.4024, 0.4966], ["Ga", 0.7112, 0.6668, 0.2037], ["O", 0.9134, 0.0747, 0.5488], ["Ga", 0.0357, 0.2916, 0.133], ["O", 0.3331, 0.3306, 0.8415], ["O", 0.2662, 0.5344, 0.4353], ["Zr", 0.8332, 0.7493, 0.9838], ["O", 0.7232, 0.131, 0.4228], ["O", 0.9588, 0.2249, 0.9775], ["O", 0.937, 0.9235, 0.3999], ["Zr", 0.3673, 0.8916, 0.5618], ["Ga", 0.301, 0.162, 0.0973], ["O", 0.6414, 0.2201, 0.6571], ["O", 0.1967, 0.5228, 0.9823], ["Ga", 0.174, 0.2133, 0.3553], ["O", 0.3226, 0.0163, 0.0317], ["O", 0.8059, 0.0695, 0.8527]]}, "run_times": ["r²SCAN and HSE06 on the channel's crystal in our DFT code (8 atoms): 40 s on 16 vCPUs (AMD EPYC).", "melt, quench and vibrations of the glass with PET-MAD, 6 runs (114 atoms): 2,698 to 2,878 s each on 4 vCPUs (AMD EPYC).", "r²SCAN relaxation of the glass in our DFT code, 6 runs (114 atoms): 90 to 799 s each on 16 vCPUs (AMD EPYC, Intel Xeon).", "levels of the glass in our DFT code, once with HSE06 and twice with dielectric-dependent PBE0, 6 runs (114 atoms): 331 to 737 s each on 16 vCPUs (AMD EPYC, Intel Xeon).", "melt and quench of the insulator on the channel with PET-MAD, 10 runs (234 atoms): 567 to 1,895 s each on 16 vCPUs (AMD EPYC, Intel Xeon).", "r²SCAN relaxation of the stack in our DFT code, 10 runs (234 atoms): 192 to 369 s each on 16 vCPUs (AMD EPYC, Intel Xeon)."]}